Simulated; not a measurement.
{"formula": "LaAu3Sc4O12", "space_group": "Im-3", "property": "band gap under pressure", "method": {"name": "r²SCAN, from cells of slightly less and more volume with the shape and atoms relaxed, at 0 K", "program": "dft", "known_error": "In our tests of r²SCAN on nine mostly stiff crystals without moments, the gap's dE/d ln V was on average 1.0 eV from the measured one and its dE/dP 7 meV per GPa, though a soft crystal's error per GPa can be many times that."}, "notes": ["The slopes leave out spin–orbit coupling, which can change them.", "The remaining notes are on the crystal's structure and ground state.", "In our tests on compounds of Rh, Ir, Pd, Pt or Au with oxygen or a halogen, the gap in r²SCAN was typically 30 to 50% narrower than HSE06's, which may itself be too wide."], "structure": {"cell": {"a": 7.845}, "sites": [["La", "2a", 0, 0, 0], ["Au", "6b", 0, 0.5, 0.5], ["Sc", "8c", 0.25, 0.25, 0.25], ["O", "24g", 0, 0.1654, 0.3018]], "relaxed_in": "r²SCAN", "starting_structure": "a calculated one from the Alexandria database"}, "values": {"gap_slope_with_pressure_meV_per_GPa": 9.7, "gap_slope_with_log_volume_eV": -1.82, "least_direct_gap_slope_with_log_volume_eV": -1.97, "hydrostatic_bulk_modulus_GPa": 189}, "ground_state": {"method": "r²SCAN", "program": "dft", "energy_above_hull_meV_per_atom": 0, "band_gap_eV": 2.22, "band_gap_with_spin_orbit_eV": 2.21, "magnetic_order": "none"}, "notes_on_the_results": {"notes": ["With 2% less and more volume (steps of 0.02 in ln V), and the shape and atoms relaxed, the pressure changes by +3.94 and −3.61 GPa, which is a bulk modulus of 189 GPa.", "The r²SCAN gap changes by +36 meV when squeezed and by −37 meV when stretched, so dE/d ln V is −1.82 eV and dE/dP is 9.7 meV per GPa.", "The least direct gap changes by +39 meV when squeezed and by −40 meV when stretched, so its dE/d ln V is −1.97 eV and its dE/dP is 10.5 meV per GPa."]}, "run_times": {"this_property": ["r²SCAN relaxation in a fixed cell, 3 runs (20 atoms, 6×6×6 k-mesh): from 10 s (2 steps) to 14 s (3 steps) on 16 vCPUs (AMD EPYC), summing to 37 s.", "r²SCAN single point with band energies, 3 runs (20 atoms, 32 k-points, bands at 28 k-points): 14 to 15 s each on 4 vCPUs (AMD EPYC), summing to 43 s.", "Together these used 13 vCPU-minutes."]}}